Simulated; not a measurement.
{"formula": "CaMg2Zn9", "space_group": "R-3m", "property": "Bader charges", "method": {"name": "r²SCAN, with Bader's analysis of the density", "program": "our DFT code", "known_error": "In our tests on over 100 crystals, our DFT code's and VASP's mean charges of an element differed by 0.01 e in the median, and by about 0.3 e at most, in perchlorates, where our DFT code's match a calculation with all the electrons."}, "notes": ["Sites are numbered by element in the order of the structure's list, and are given only where an element's atoms differ by 0.05 e or more.", "A Bader charge is not an oxidation state: in a salt it's usually smaller, and in an alloy it also counts how the atoms share the space.", "Our own script averages the atoms' charges, and gives any maximum of the density on a bond between two like atoms of a non-metal or metalloid to those atoms.", "Electrons between the atoms, as in an electride, count as an atom's unless the density has a maximum there."], "structure": {"cell": {"a": 5.225, "c": 25.062}, "sites": [["Ca", "3a", 0, 0, 0], ["Mg", "6c", 0, 0, 0.1422], ["Zn", "3b", 0, 0, 0.5], ["Zn", "6c", 0, 0, 0.3335], ["Zn", "18h", 0.1646, 0.8354, 0.2485]], "relaxed_in": "r²SCAN", "starting_structure": "a calculated one from the Alexandria database"}, "values": {"mean_charges_e": {"Ca": 1.34, "Mg": 1.55, "Zn": -0.49}, "charges_of_unlike_sites_e": {"Zn1": -0.62, "Zn2": -0.26, "Zn3": -0.55}, "mean_basin_volumes_Å3": {"Ca": 13.7, "Mg": 6.9, "Zn": 18.9}}, "ground_state": {"method": "r²SCAN", "program": "our DFT code", "energy_above_hull_meV_per_atom": 0, "magnetic_order": "none"}, "run_times": {"this_property": ["Our DFT code, r²SCAN single point with Bader charges (12 atoms, 500 k-points): 32 s on 4 vCPUs (AMD EPYC)."]}}